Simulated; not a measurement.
{"formula": "Sc2MgRh3", "space_group": "P4/mmm", "property": "plasma frequency and Fermi velocity", "method": {"name": "r²SCAN", "program": "The DFT code and BoltzTraP2 26.3.1", "known_error": "In our tests on 28 metals, its plasma frequencies missed the measured ones by 13% in the median and were mostly too high, most of all in the magnets Fe and FeSn, at 1.7 and 2.6 times the measured."}, "notes": ["BoltzTraP2 interpolated the bands from 216 irreducible k-points. The sums over the Fermi surface are at 300 K, without spin–orbit coupling. The plasma frequency is Drude's, unscreened. All electrons are taken to have one mean free path λ, which isn't calculated. Correlations that make electrons heavier are left out."], "values": {"plasma_frequency_eV": 4.92, "rms_fermi_velocity_1e5_m_per_s": 6.83, "resistivity_times_mean_free_path_1e-16_ohm_m2": 15.5, "lowest_plasma_frequency_eV": 4.63, "highest_plasma_frequency_eV": 5.46, "resistivity_times_mean_free_path_along_best_axis_1e-16_ohm_m2": 13.0, "resistivity_times_mean_free_path_along_worst_axis_1e-16_ohm_m2": 17.2}, "structure": {"cell": {"a": 3.182, "c": 9.436}, "sites": [["Sc", "2g", 0, 0, 0.3268], ["Mg", "1a", 0, 0, 0], ["Rh", "1d", 0.5, 0.5, 0.5], ["Rh", "2h", 0.5, 0.5, 0.165]], "relaxed_in": "r²SCAN", "starting_structure": "a calculated one from the Open Quantum Materials Database"}, "ground_state": {"method": "r²SCAN", "program": "dft", "energy_above_hull_meV_per_atom": 13, "magnetic_order": "none"}, "notes_on_the_results": {"notes": ["The plasma frequency is 4.63 eV in the ab plane and 5.46 along c, with a root mean square of 4.92. On their own k-mesh, these sums have 0.32 states per eV and atom at the Fermi level.", "The resistivity times λ is 17.2 × 10⁻¹⁶ Ω m² in the ab plane and 13.0 along c, with a harmonic mean of 15.5.", "The remaining notes are on the crystal's structure and ground state.", "The crystal lies 13 meV per atom above another structure of this formula, one built by analogy with a form of Sc₂Rh₃Cd, in space group P-3m1."]}, "run_times": {"this_property": ["r²SCAN single point with band energies, 3 runs (6 atoms, 432 k-points): from 9 s (bands at 84 k-points) to 16 s (bands at 216 k-points) on 4 vCPUs (AMD EPYC), summing to 40 s.", "BoltzTraP2, band interpolation and Boltzmann transport, 2 runs (6 atoms, 9 bands): 19 s (216 irreducible k-points) and 20 s (84 irreducible k-points) on 4 vCPUs (AMD EPYC).", "Together these used 5.3 vCPU-minutes."]}}